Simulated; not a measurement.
{"series": "Ions by the loss of PH3 from GaClₙ(PH3), in the gas", "what_changes": "the number of Cl ligands, n", "about": "These values are gathered from the members' own records, and the series may have further members that aren't given here. A pair of members is compared in the methods that have both. The methods disagree on it if two put it in opposite orders, each by more than any stated margin, and it's otherwise too close to tell if one is within that margin. Signs are counted likewise. A percentage is null where the mean size is within the margin. Agreement between methods doesn't show that they're right.", "quantities": [{"quantity": "the threshold at 0 K of dissociative ionisation, in eV", "methods_and_checks": ["A threshold is the least energy that an electron has to bring for the parts at rest, with no barrier or resonance calculated, and a negative one means that the step gives out energy. Single points in PySCF, in a triple-zeta basis with diffuse functions (quadruple zeta for CCSD(T)), on ωB97X-D3(BJ) structures, with a shared spin–orbit shift and, unless the value is vertical, zero-point energy. A member may never have been made. Each ion has the lowest form that any start reached. Other isomers weren't searched for, and may lie lower. The check that follows covers only the members that are marked as within it. On 16 measured thresholds of dissociative ionisation (of halomethanes, three hydrides and three carbonyls), ωB97M-V is off by a mean of 0.25 eV (2.1%), which passes the limit of 3% that was set beforehand, as do its trends."], "members": [{"member": "e⁻ + Ga(PH3) → Ga⁺ + PH3 + 2 e⁻", "ωB97M-V": 6.05, "PBE0-D3(BJ)": 6.37, "r²SCAN-D4": 6.54, "B2GP-PLYP-D3(BJ)": 6.2, "CCSD(T)": 6.13}, {"member": "e⁻ + GaCl(PH3) → GaCl⁺ + PH3 + 2 e⁻", "ωB97M-V": 10.04, "PBE0-D3(BJ)": 10.0, "r²SCAN-D4": 9.99, "B2GP-PLYP-D3(BJ)": 10.02, "CCSD(T)": 10.05}, {"member": "e⁻ + GaCl2(PH3) → GaCl2⁺ + PH3 + 2 e⁻", "ωB97M-V": 8.53, "PBE0-D3(BJ)": 8.69, "r²SCAN-D4": 8.79, "B2GP-PLYP-D3(BJ)": 8.61, "CCSD(T)": 8.55}], "agreement": {"margin": 0.05, "all methods": {"on_each_member's_sign": {"agree": 3, "disagree": 0}, "on_each_pair's_order": {"agree": 3, "disagree": 0}}, "PBE0-D3(BJ) against ωB97M-V": {"on_each_member's_sign": {"agree": 3, "disagree": 0}, "on_each_pair's_order": {"agree": 3, "disagree": 0}, "mean_difference": 0.147, "mean_absolute_difference_as_percent_of_the_mean_size": 2.1, "mean_absolute_difference_in_changes_between_members_as_percent_of_their_mean_size": 9.0}, "r²SCAN-D4 against ωB97M-V": {"on_each_member's_sign": {"agree": 3, "disagree": 0}, "on_each_pair's_order": {"agree": 3, "disagree": 0}, "mean_difference": 0.233, "mean_absolute_difference_as_percent_of_the_mean_size": 3.2, "mean_absolute_difference_in_changes_between_members_as_percent_of_their_mean_size": 13.5}, "B2GP-PLYP-D3(BJ) against ωB97M-V": {"on_each_member's_sign": {"agree": 3, "disagree": 0}, "on_each_pair's_order": {"agree": 3, "disagree": 0}, "mean_difference": 0.07, "mean_absolute_difference_as_percent_of_the_mean_size": 1.0, "mean_absolute_difference_in_changes_between_members_as_percent_of_their_mean_size": 4.3}, "CCSD(T) against ωB97M-V": {"on_each_member's_sign": {"agree": 3, "disagree": 0}, "on_each_pair's_order": {"agree": 3, "disagree": 0}, "mean_difference": 0.0367, "mean_absolute_difference_as_percent_of_the_mean_size": 0.4, "mean_absolute_difference_in_changes_between_members_as_percent_of_their_mean_size": 1.8}}}, {"quantity": "the threshold at 0 K of dissociative attachment, with the electron on what remains, in eV", "methods_and_checks": ["A threshold is the least energy that an electron has to bring for the parts at rest, with no barrier or resonance calculated, and a negative one means that the step gives out energy. Single points in PySCF, in a triple-zeta basis with diffuse functions (quadruple zeta for CCSD(T)), on ωB97X-D3(BJ) structures, with a shared spin–orbit shift and, unless the value is vertical, zero-point energy. A member may never have been made. Each ion has the lowest form that any start reached. Other isomers weren't searched for, and may lie lower. Thresholds of attachment aren't checked against measurements."], "members": [{"member": "e⁻ + Ga(PH3) → Ga⁻ + PH3", "note": "One determinant may give only part of the spin–orbit lowering of the free Ga⁻, so thresholds that produce it may be too high.", "ωB97M-V": -0.04, "PBE0-D3(BJ)": 0.0, "r²SCAN-D4": -0.04, "B2GP-PLYP-D3(BJ)": 0.08, "CCSD(T)": -0.1}, {"member": "e⁻ + GaCl(PH3) → GaCl⁻ + PH3", "ωB97M-V": -0.04, "PBE0-D3(BJ)": -0.08, "r²SCAN-D4": -0.16, "B2GP-PLYP-D3(BJ)": 0.01, "CCSD(T)": -0.08}, {"member": "e⁻ + GaCl2(PH3) → GaCl2⁻ + PH3", "ωB97M-V": -2.71, "PBE0-D3(BJ)": -2.47, "r²SCAN-D4": -2.43, "B2GP-PLYP-D3(BJ)": -2.53, "CCSD(T)": -2.66}], "agreement": {"margin": 0.05, "all methods": {"on_each_member's_sign": {"agree": 1, "disagree": 1, "too_close_to_tell": 1}, "on_each_pair's_order": {"agree": 2, "disagree": 0, "too_close_to_tell": 1}}, "PBE0-D3(BJ) against ωB97M-V": {"on_each_member's_sign": {"agree": 1, "disagree": 0, "too_close_to_tell": 2}, "on_each_pair's_order": {"agree": 2, "disagree": 0, "too_close_to_tell": 1}, "mean_difference": 0.08, "mean_absolute_difference_as_percent_of_the_mean_size": 11.5, "mean_absolute_difference_in_changes_between_members_as_percent_of_their_mean_size": 10.5}, "r²SCAN-D4 against ωB97M-V": {"on_each_member's_sign": {"agree": 1, "disagree": 0, "too_close_to_tell": 2}, "on_each_pair's_order": {"agree": 2, "disagree": 0, "too_close_to_tell": 1}, "mean_difference": 0.0533, "mean_absolute_difference_as_percent_of_the_mean_size": 14.3, "mean_absolute_difference_in_changes_between_members_as_percent_of_their_mean_size": 15.0}, "B2GP-PLYP-D3(BJ) against ωB97M-V": {"on_each_member's_sign": {"agree": 1, "disagree": 0, "too_close_to_tell": 2}, "on_each_pair's_order": {"agree": 2, "disagree": 0, "too_close_to_tell": 1}, "mean_difference": 0.117, "mean_absolute_difference_as_percent_of_the_mean_size": 12.5, "mean_absolute_difference_in_changes_between_members_as_percent_of_their_mean_size": 4.9}, "CCSD(T) against ωB97M-V": {"on_each_member's_sign": {"agree": 1, "disagree": 0, "too_close_to_tell": 2}, "on_each_pair's_order": {"agree": 2, "disagree": 0, "too_close_to_tell": 1}, "mean_difference": -0.0167, "mean_absolute_difference_as_percent_of_the_mean_size": 5.4, "mean_absolute_difference_in_changes_between_members_as_percent_of_their_mean_size": 4.1}}}]}